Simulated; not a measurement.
{"property": "binding of a point defect to a dislocation", "host": "Si", "host_structure": "diamond-cubic", "dislocation": "90° Shockley partial", "burgers_vector": "1/6⟨112⟩, 2.22 Å long", "line": "⟨110⟩", "glide_plane": "{111}", "form": "glide set, with the double-period reconstruction", "defect": "Ti in place of Si", "series": ["Substitutes for Si, and its vacancy, at the 90° Shockley partial (double period) in Si, by defect", "Ti in place of Si at the dislocations of Si, by dislocation", "Substitutional Ti at the 90° Shockley partial (double period) in diamond-cubic elements, by host"], "definition": "The defect's energy in the perfect crystal less that at its best place found at the core, each over the same cell without it, so that a positive value means attraction. The defect is defined by the atoms added and removed, and may take any shape. The main value has the Fermi level at the middle of each method's own gap, and on each side the charge that HSE06 makes stable there, among those found. The cores' own bands keep their filling.", "cell": "A periodic cell of 576 atoms, 15.4 Å long along the line, has two straight dislocations of opposite sign, joined by a ribbon of intrinsic stacking fault. Each lies 19 Å from the nearest other, and the cell was strained to cancel its mean stress, except along the line. One dislocation takes the defect.", "method": "Plane-wave PAW DFT in our DFT code, at 0 K, with no vibrations or spin–orbit coupling. Every run has a cutoff of 330 eV (the middle of its fade, and below the program's default for many elements) and Gaussian smearing of 0.01 eV. r²SCAN relaxed the structures, at its own lattice. The values in HSE06 and a dielectric-dependent r²SCAN hybrid (8.5% exact exchange, which is 1/ε∞ in r²SCAN) are single points on those. Each supercell's energy follows our DFT code's search for lower electronic states, magnetic ones included. The reference is a perfect supercell of 576 atoms with the same length along the line. Forces are under 0.02 eV/Å, at the k-point (¼, ¼, ¼). Charged cells have Kumagai and Oba's correction, with r²SCAN's static permittivity (a mean of 11.7), and the two cells are aligned by the potential at the atoms farthest from the cores. A charge counts only where our own test finds its carriers bound to the defect, and not spread through the cell or along a core. A carrier that only a hybrid's own relaxation would trap is missed.", "search": "At the core the learned potential PET-MAD made 79 relaxations, from unlike sites and from random leaps. At each charge of the main search another learned potential relaxed 59 starts. DFT relaxed 19 structures: the lowest of those and some sites picked for their strain or bonding, and at other charges its own lowest and some with a bond opened. The perfect crystal was searched likewise, with 11 in DFT.", "known_errors": "This kind of calculation missed its small check against measurements. In Si, r²SCAN binds neutral O 44% and neutral B 90% more strongly than measured, and neutral Au 53% more weakly, though measurements average over sites. A weaker check of sites, mostly against images of nitride alloys, passed with 9 of 10: in eight cases in GaN, AlN and diamond (four from one experiment) r²SCAN puts the solute on the observed side of the core, as its size alone would, and in GaN it picks the dislocation that gathers more Al, but not the one that gathers more Mg. Binding energies in other hosts, and the charge levels, are unchecked. In 15 repeats, a cell with 1.8 times the atoms changed r²SCAN's binding by 0.025 eV (3%) on average, and by up to 0.08 eV (20%) for a charged dopant in GaAs. In 5, a longer line changed it by 0.016 eV (1%) on average. In 29 random cases, two searches from different seeds, one twice as wide and neither with exchanges of atoms, gave main values within 0.05 eV in 25. For a vacancy and an interstitial in SiC they differed by 0.6 and 0.7 eV (19 and 66%). In 6 cases the energy at some charge differed by over 0.1 eV, so the other charges and the levels are less sure. On 67 bindings in 14 semiconductors, r²SCAN in VASP differed by 0.024 eV (2%) on average, and at most by 0.18 eV (43%), for Cu in InP. That leaves out five in which VASP ended in another spin state, and those in which it gave no value. In 58 tests of r²SCAN, PBEsol and RPBE on small cells, these settings gave forces within 0.5% of those at 600 eV with the default cores.", "charge": {"at_the_core": 0, "in_the_perfect_crystal": 0}, "binding_energy_eV": {"r²SCAN": 1.02, "HSE06": 1.0, "dielectric-dependent r²SCAN hybrid": 0.98}, "agreement": "All find attraction. They span 0.04 eV, or 4% of their mean size.", "by_charge": {"+2": {"r²SCAN at the core": "leaves holes in a band", "r²SCAN in the perfect crystal": "9 Si at 2.50–3.06 Å, 0.0 μB, and metastable, as freeing carriers to a band gains 0.60 eV"}, "+1": {"r²SCAN at the core": "not calculated", "r²SCAN in the perfect crystal": "9 Si at 2.50–2.96 Å, 1.0 μB, and metastable, as freeing carriers to a band gains 0.52 eV"}, "0": {"r²SCAN at the core": "7 Si at 2.41–2.89 Å, 0.0 μB", "r²SCAN in the perfect crystal": "4 Si at 2.50 Å, 0.0 μB", "binding_eV": {"r²SCAN": 1.02, "HSE06": 1.0}}, "−1": {"r²SCAN at the core": "5 Si at 2.38–2.76 Å, 1.0 μB", "r²SCAN in the perfect crystal": "4 Si at 2.49 Å, 1.0 μB", "binding_eV": {"r²SCAN": 1.23, "HSE06": 1.22}}, "−2": {"r²SCAN at the core": "leaves electrons in a band", "r²SCAN in the perfect crystal": "leaves electrons in a band"}}, "charge_levels": {"about": "Transitions between the charges that count, in eV above the perfect crystal's valence edge, so with no shallow, hydrogen-like ones. HSE06 has only the charges that r²SCAN makes stable in or near its gap, at the core or in the crystal. The core's are given only within the window in which the clean core stays neutral, as judged by the clean array's bands and by opening a bond to trap two carriers.", "r²SCAN": {"crystal's_gap": 0.77, "in_the_perfect_crystal": "none found", "window": [0.07, 0.59], "at_the_core": "none found", "binding_eV_with_the_Fermi_level_at_the_window's_ends": [1.02, 1.03]}, "HSE06": {"crystal's_gap": 1.15, "in_the_perfect_crystal": {"0/−1": 0.96}, "window": [0.09, 0.97], "at_the_core": {"0/−1": 0.74}, "binding_eV_with_the_Fermi_level_at_the_window's_ends": [1.0, 1.22]}}, "by_place": {"about": "r²SCAN's binding at each unlike place that it relaxed, with the charge 0 there and in the perfect crystal.", "columns": ["x from the core's middle (Å)", "y", "the clean site's volume (% over the crystal's)", "nearest atoms", "binding (eV)"], "rows": [[-1.3, -0.8, 0.8, "7 Si at 2.41–2.89 Å", 1.02], [-0.1, 0.3, 2.3, "5 Si at 2.39–2.79 Å", 0.97], [1.1, -0.5, 0.8, "6 Si at 2.51–2.86 Å", 0.93], [1.2, -0.6, 0.0, "6 Si at 2.43–2.92 Å", 0.87], [0.1, 2.7, 6.6, "4 Si at 2.50–2.56 Å", 0.6], [-11.0, -8.9, 0.1, "4 Si at 2.50–2.51 Å", 0.01, "between the dislocations"], [-2.2, -2.8, -5.9, "6 Si at 2.39–2.83 Å", -0.03]]}, "structures_in_r²SCAN": {"about": "Of the main states. Atoms are given in Å from the guest, with z along the line, and at the core y normal to {111}. The crystal's nearest neighbours are 2.36 Å apart. A Löwdin charge depends on its basis, and suits only a comparison of the two places.", "clean_core": {"period_ang": 7.7, "in_7.70_ang_of_line": {"rings_of_3_4_5_or_7_atoms": {"5": 4, "7": 8}, "atoms_without_their_four_usual_neighbours": {}}, "shortest_and_longest_bonds_ang": {"Si–Si": [2.31, 2.46]}, "least_and_greatest_bond_angle_deg": [94, 134]}, "at_the_core": {"ang_from_the_core's_middle": 1.5, "side": "the extra half-plane's (compressed)", "clean_site's_Voronoi_volume_percent_over_the_crystal's": 0.8, "clean_site's_neighbours": {"Si": 4}, "electron's_potential_energy_at_the_clean_site_over_the_far_atoms'_eV": -0.13, "nearest_atoms": "7 Si at 2.41–2.89 Å", "ang_off_its_site": 0.88, "host_atoms_that_moved_over_0.3_bonds": 0, "Lowdin_charge_e": 0.73, "moment_added_to_the_cell_muB": 0.0, "atoms": ["Ti 0.00 0.00 0.00", "Si -1.57 0.49 1.76", "Si 1.51 -1.93 -0.26", "Si 0.86 1.33 -1.92", "Si 1.71 1.10 1.76", "Si -1.47 0.55 -2.23", "Si -0.74 -2.69 -0.27", "Si -2.56 1.32 -0.28", "Si -1.83 -1.85 1.65", "Si -1.77 -1.81 -2.19", "Si 2.42 -2.76 1.70", "Si 1.40 3.51 1.66", "Si 1.99 0.34 -3.65"]}, "in_the_perfect_crystal": {"nearest_atoms": "4 Si at 2.50 Å", "ang_off_its_site": 0.01, "host_atoms_that_moved_over_0.3_bonds": 0, "Lowdin_charge_e": 0.92, "moment_added_to_the_cell_muB": 0.0, "relaxation_volume_from_the_cell's_pressure_ang3": 9.2, "atoms": ["Ti 0.00 0.00 0.00", "Si 1.19 -0.84 -2.04", "Si 1.19 -0.84 2.04", "Si 0.00 2.50 0.00", "Si -2.36 -0.84 0.00", "Si 0.00 0.00 3.88", "Si 0.00 0.00 -3.88", "Si -1.12 3.17 -1.95", "Si -1.12 3.17 1.95", "Si -3.36 0.00 -1.95", "Si -3.36 0.00 1.95", "Si 2.25 3.17 0.00", "Si -2.24 -3.18 0.00", "Si 3.37 0.00 1.94", "Si 3.37 0.00 -1.94", "Si 1.13 -3.18 1.94", "Si 1.13 -3.18 -1.94"]}}, "run_times": ["r²SCAN relaxation of the host alone in the dipole's cell, with a search for lower electronic states, in our DFT code (576 atoms): 339 s on 32 vCPUs (AMD EPYC).", "a search of a defect's sites and shapes, with the learned potential PET-MAD, 2 runs (576 atoms): 274 to 369 s each on 16 vCPUs (AMD EPYC).", "r²SCAN relaxation of the defect in the dipole's cell, with a search for lower electronic states, in our DFT code, 7 runs (576 atoms): 755 to 5,002 s each on 32 vCPUs (AMD EPYC, Intel Xeon).", "relaxations with a learned potential, and not DFT, 9 runs (576 atoms): 5 to 16 s each on one shared H100.", "r²SCAN relaxation of the defect in the dipole's cell, with a search for lower electronic states, in our DFT code, 12 runs (576 atoms): 50 to 84 s each on one H100.", "r²SCAN relaxation of the host after the guest has left, in the dipole's cell, with a search for lower electronic states, in our DFT code (576 atoms): 28 s on one H100.", "HSE06 single point of the defect in the dipole's cell, with a search for lower electronic states, in our DFT code, 2 runs (576 atoms): 66 to 82 s each on one H100.", "HSE06 single point of the host alone in the dipole's cell, with a search for lower electronic states, in our DFT code (576 atoms): 44 s on one H200.", "r²SCAN relaxation of carriers that the clean core traps, in the dipole's cell, with a search for lower electronic states, in our DFT code, 2 runs (576 atoms): 328 to 339 s each on 32 vCPUs (AMD EPYC).", "dielectric-dependent r²SCAN hybrid single point of the defect in the dipole's cell, with a search for lower electronic states, in our DFT code (576 atoms): 80 s on one H100.", "dielectric-dependent r²SCAN hybrid single point of the host alone in the dipole's cell, with a search for lower electronic states, in our DFT code (576 atoms): 54 s on one H200.", "r²SCAN relaxation of the host alone in the perfect supercell, with a search for lower electronic states, in our DFT code (576 atoms): 321 s on 32 vCPUs (AMD EPYC).", "r²SCAN relaxation of the defect in the perfect supercell, with a search for lower electronic states, in our DFT code, 2 runs (576 atoms): 3,418 to 4,016 s each on 32 vCPUs (Intel Xeon).", "r²SCAN relaxation of the defect in the perfect supercell, with a search for lower electronic states, in our DFT code, 9 runs (576 atoms): 45 to 89 s each on one H100.", "HSE06 single point of the defect in the perfect supercell, with a search for lower electronic states, in our DFT code, 3 runs (576 atoms): 77 to 224 s each on one H100.", "HSE06 single point of the host alone in the perfect supercell, with a search for lower electronic states, in our DFT code (576 atoms): 47 s on one H100.", "dielectric-dependent r²SCAN hybrid single point of the defect in the perfect supercell, with a search for lower electronic states, in our DFT code (576 atoms): 85 s on one H100.", "dielectric-dependent r²SCAN hybrid single point of the host alone in the perfect supercell, with a search for lower electronic states, in our DFT code (576 atoms): 56 s on one H200."]}